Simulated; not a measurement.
{"formula": "K2MoBr6", "space_group": "I4/m", "property": "relaxed structure and formation energy", "method": {"name": "r²SCAN+U+rVV10 (U = 2.7 eV on Mo)", "program": "dft", "known_error": "On oxides and halides with a U in our tests, it missed measured formation enthalpies by 0.03 eV per atom and volumes by 2% on average. Its competing phases and elements may have used any of our builds. Put on one zero, their energies agreed within 0.13 meV per atom in nine of ten, but about one magnetic run in fifty ended in another state."}, "notes": ["A learned potential took the relaxation's first steps, and DFT finished it. No distortion of lower symmetry was looked for, except any that an order of spins or orbitals brings, so the crystal may be unstable against one.", "The hull is built from a list of measured and predicted phases of these elements, in the same method. Most of those were relaxed by a learned potential and then loosely by DFT, which in a few left the potential's cell as it was.", "The energies of the metals with a U, and of O₂, F₂ and Cl₂, each have a shift that is fitted to measured formation enthalpies.", "A label such as Br1 counts that element's sites, in the structure's order.", "The formation energy is relative to bcc K, Mo's fitted energy and solid Br₂.", "Its gap is called direct or indirect in the zone of the magnetic cell, which is twice as large as the crystal's primitive cell and folds its bands.", "r²SCAN+U+rVV10 can choose the wrong magnetic order, or give one to a crystal that really has none."], "caution": "Some of these results are doubtful; see the notes after them.", "structure": {"cell": {"a": 6.988, "c": 11.233}, "sites": [["K", "4d", 0, 0.5, 0.25], ["Mo", "2a", 0, 0, 0], ["Br", "4e", 0, 0, 0.2322], ["Br", "8h", 0.1918, 0.3079, 0]], "relaxed_in": "r²SCAN+U+rVV10 (U = 2.7 eV on Mo)", "before_relaxation": {"source": "a calculated one, made by putting other elements into a structure from the Materials Project or the Crystallography Open Database and relaxing it with the learned potential PET-OMat", "space_group": "I4/m", "cell": {"a": 7.449, "c": 10.85}, "sites": [["K", "4d", 0, 0.5, 0.25], ["Mo", "2a", 0, 0, 0], ["Br", "4e", 0, 0, 0.2363], ["Br", "8h", 0.1904, 0.2853, 0]]}}, "values": {"formation_energy_eV_per_atom": -1.295, "energy_above_hull_meV_per_atom": 0, "band_gap_eV": 1.09, "gap_is_direct": true, "least_direct_gap_eV": 1.09, "density_g_per_cm3": 3.96, "volume_Å3_per_atom": 30.47, "magnetic_order": "antiferromagnetic", "kind_of_order_is_decided_in_this_method": true, "net_moment_μB_per_formula_unit": 0.0, "dimensions_of_bonding": 3, "is_polar": false, "nearest_neighbours_Å": {"Mo–Br": 2.53, "K–Br": 3.39}, "neighbours": {"K": "8 Br (4 at 3.39 and 4 at 3.50 Å) [4 more Br at 4.14 Å]", "Mo": "6 Br (4 at 2.53 and 2 at 2.61 Å) [MoBr₆ octahedron]", "Br1": "1 Mo at 2.61 Å and 4 K at 3.50 Å", "Br2": "1 Mo at 2.53 Å and 2 K at 3.39 Å"}, "lowest_mixture_of_other_formulas": [{"formula": "K3Mo2Br9", "space_group": "P6_3/m", "share_of_atoms": 0.778, "formation_energy_eV_per_atom": -1.364, "structure_is_from": "the Materials Project"}, {"formula": "KBr3", "space_group": "Pnma", "share_of_atoms": 0.222, "formation_energy_eV_per_atom": -1.036, "structure_is_by_analogy": true}], "energy_above_that_mixture_meV_per_atom": -4}, "notes_on_the_results": {"notes": ["Another structure of this formula, one from our own calculations in space group P4/mnc, is level with the crystal, and has nearly the same volume.", "Occupations of the d shells' natural orbitals, out of 1 for each spin, with U = 2.7 eV on Mo: Mo, majority 0.99 × 2, 0.51, 0.44, 0.37 and minority 0.41, 0.39, 0.19, 0.13 × 2.", "The electrons with a U may settle in several states, and this is the lowest that a search found in this cell.", "The gap in r²SCAN+U+rVV10 may be too narrow, but a U on Mo or W can also open a gap in a crystal that is really a metal."]}, "run_times": {"relaxation_and_ground_state": ["r²SCAN+U+rVV10 single point, 5 runs (spin-polarised): from 8 s (9 atoms, 4×4×4 k-mesh, light settings) to 24 s (18 atoms, 16 k-points, light settings) on 4 vCPUs, summing to 76 s.", "r²SCAN+U+rVV10 single point, 6 runs (spin-polarised): from 6 s (9 atoms, 6×6×6 k-mesh) to 17 s (18 atoms, 72 k-points) on 16 vCPUs, summing to 60 s.", "r²SCAN+U+rVV10 search for the lowest filling of the orbitals, 2 runs (spin-polarised, light settings): 23 s (18 atoms, 8 k-points) and 3.1 min (9 atoms, 2×2×2 k-mesh) on 4 vCPUs (AMD EPYC).", "r²SCAN+U+rVV10 relaxation (9 atoms, 4×4×4 k-mesh, spin-polarised, 6 steps): 9 s on 16 vCPUs (AMD EPYC).", "r²SCAN+U+rVV10 single point (9 atoms, 4×4×4 k-mesh, light settings): 8 s on 4 vCPUs (AMD EPYC).", "r²SCAN+U+rVV10 single point with band energies, 2 runs (18 atoms, 72 k-points, spin-polarised): 18 s (bands at 54 k-points) and 25 s (bands at 5 k-points) on 16 vCPUs.", "Together these used 49 vCPU-minutes."]}}